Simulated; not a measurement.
{"formula": "AgMgVO4", "space_group": "I-4", "property": "electric field gradients and quadrupole couplings", "method": {"name": "r²SCAN", "program": "dft", "known_error": "In our tests on 74 crystals, 83 quadrupole couplings of various elements lay typically 10% from the measured ones, and within 25% four times in five, though small ones can be far off."}, "notes": ["The gradients are for atoms at rest. Vzz is the tensor's principal value of largest size. A coupling is the size of eQVzz/h, for the isotope's tabulated quadrupole moment Q (Stone, IAEA, INDC(NDS)-0833, 2021).", "The remaining notes are on the crystal's structure and ground state.", "r²SCAN puts Cu's and Ag's filled d levels too high, so such a compound's gap is typically 0.8 to 1.5 eV too narrow, and can close."], "caution": "The crystal's structure or ground state is in some doubt; see the notes after the results.", "structure": {"cell": {"a": 5.138, "c": 8.189}, "sites": [["Ag", "2a", 0, 0, 0], ["Mg", "2b", 0, 0, 0.5], ["V", "2c", 0, 0.5, 0.25], ["O", "8g", 0.157, 0.2772, 0.3706]], "relaxed_in": "r²SCAN", "starting_structure": "a calculated one from the Alexandria database"}, "values": {"sites": {"Ag": {"Vzz_1e21_V_per_m2": 4.59, "asymmetry": 0.0}, "Mg": {"Vzz_1e21_V_per_m2": 0.57, "asymmetry": 0.0, "isotope": "25Mg", "quadrupole_coupling_size_MHz": 2.75, "highest_NQR_line_MHz": 0.826}, "V": {"Vzz_1e21_V_per_m2": -1.07, "asymmetry": 0.0, "Vzz_axis": "along c", "isotope": "51V", "quadrupole_coupling_size_MHz": 1.34, "highest_NQR_line_MHz": 0.288}, "O": {"Vzz_1e21_V_per_m2": -2.49, "asymmetry": 0.66, "isotope": "17O", "quadrupole_coupling_size_MHz": 1.54, "highest_NQR_line_MHz": 0.432}}}, "ground_state": {"method": "r²SCAN", "program": "dft", "energy_above_hull_meV_per_atom": 62, "magnetic_order": "none"}, "notes_on_the_results": {"notes": ["By Löwdin's projections, V's d orbitals hold 3.30 electrons, and dxy + dx²−y² − (dxz + dyz)/2 − dz² is −0.05, with z along the axis of Vzz. These counts move charge from anions to cations, so they compare only between sites with like neighbours, and to about 0.03 electron. A positive imbalance makes Vzz more positive, but uneven p orbitals, which aren't counted, often outweigh it.", "The remaining notes are on the crystal's structure and ground state.", "Another structure of this formula, one from the Materials Project in space group Pnma, lies 51 meV per atom below the crystal."]}, "run_times": {"this_property": ["r²SCAN single point with electric field gradients (7 atoms, 400 k-points): 7 s on 4 vCPUs (AMD EPYC).", "r²SCAN single point (7 atoms, 400 k-points): 11 s on 4 vCPUs (AMD EPYC).", "Together these used 72 vCPU-seconds."]}}